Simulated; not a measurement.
{"formula": "MgCo3Ru3P4", "space_group": "P-6m2", "property": "electric field gradients and quadrupole couplings", "method": {"name": "r²SCAN", "program": "dft", "known_error": "In our tests on 74 crystals, none a known magnet or with a U, 83 quadrupole couplings lay typically 10% from the measured ones, but small ones can be far off, and in four salts with nearly degenerate d orbitals Fe's Mössbauer splittings were mostly 1.6 to 3 times too large."}, "notes": ["The gradients are for atoms at rest. Vzz is the tensor's principal value of largest size. A coupling is the size of eQVzz/h, for the isotope's tabulated quadrupole moment Q (Stone, IAEA, INDC(NDS)-0833, 2021). A site's number counts its element's sites in the structure's order.", "The gradients are those of the magnetic state, whose order, uneven filling of the orbitals or slight distortion can give a site a gradient or an asymmetry that the structure's symmetry forbids. Where it makes a site's atoms differ, the largest is given. An NQR line leaves out the hyperfine field of that order, which would split it.", "The remaining notes are on the crystal's structure and ground state.", "r²SCAN puts the magnetic metals Cr, Fe and Co too low in energy beside many of their compounds, so one that has been made can seem unstable, most of all where that element is among its competing phases.", "r²SCAN can give a metal moments that are too large, or that the real one lacks, and can choose the wrong order."], "caution": "Some of these results are doubtful; see the notes after them.", "values": {"sites": {"Mg": {"Vzz_1e21_V_per_m2": 0.54, "asymmetry": 0.0, "isotope": "25Mg", "quadrupole_coupling_size_MHz": 2.62, "highest_NQR_line_MHz": 0.785}, "Co": {"Vzz_1e21_V_per_m2": -3.4, "asymmetry": 0.63, "Vzz_axis": "along c", "isotope": "59Co", "quadrupole_coupling_size_MHz": 34.6, "highest_NQR_line_MHz": 7.1}, "Ru": {"Vzz_1e21_V_per_m2": 7.06, "asymmetry": 0.61, "isotope": "101Ru", "quadrupole_coupling_size_MHz": 78.5, "highest_NQR_line_MHz": 22.1}, "P1": {"Vzz_1e21_V_per_m2": -2.73, "asymmetry": 0.0}, "P2": {"Vzz_1e21_V_per_m2": -3.49, "asymmetry": 0.54}}}, "structure": {"cell": {"a": 6.953, "c": 3.264}, "sites": [["Mg", "1a", 0, 0, 0], ["Co", "3j", 0.5436, 0.4564, 0], ["Ru", "3k", 0.195, 0.805, 0.5], ["P", "1c", "1/3", "2/3", 0], ["P", "3k", 0.8095, 0.1905, 0.5]], "relaxed_in": "r²SCAN", "starting_structure": "a calculated one from the Open Quantum Materials Database"}, "ground_state": {"method": "r²SCAN", "program": "dft", "energy_above_hull_meV_per_atom": 19, "magnetic_order": "antiferromagnetic"}, "notes_on_the_results": {"notes": ["By Löwdin's projections, Co's d orbitals hold 7.96 electrons, and dxy + dx²−y² − (dxz + dyz)/2 − dz² is −0.13, with z along the axis of Vzz. These counts move charge from anions to cations, so they compare only between sites with like neighbours, and to about 0.03 electron. A positive imbalance makes Vzz more positive, but uneven p orbitals, which aren't counted, often outweigh it.", "At Mg, Ru, P1 and P2, a coarser mesh of k-points may change the gradient by up to a quarter, or by 0.04 × 10²¹ V/m² where it is small."]}, "run_times": {"this_property": ["r²SCAN single point with electric field gradients, 2 runs (22 atoms, spin-polarised): 51 s (392 k-points) and 90 s (810 k-points) on 16 vCPUs (AMD EPYC).", "r²SCAN single point (22 atoms, 392 k-points, spin-polarised): 57 s on 16 vCPUs (AMD EPYC).", "Together these used 53 vCPU-minutes."]}}